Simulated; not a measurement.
{"formula": "PdPtF6", "space_group": "R-3", "property": "electronic permittivity and Born charges", "method": {"name": "HSE06 perturbation theory, with the ions held, on the structure from r²SCAN, in its magnetic order", "program": "dft", "known_error": "In our tests of HSE06 on 15 magnetic insulators, beside four in which it gave no value or didn't finish, the electronic permittivity was typically 6% from the measured one, and no crystal's mean error was much over 10%, except in two compounds of Eu, whose values were 20 and 51% too high, but no tested crystal had a moment on a 4d or 5d metal."}, "notes": ["The indices and the reflectance, at normal incidence, hold well below the gap and above the vibrations, and the polarisability is by Clausius and Mossotti's relation. A single permittivity is a mean over directions, and the single index and the reflectance follow from the mean electronic permittivity. The principal indices are listed lowest first, and the birefringence is their spread.", "Tensors have x along a and y in the plane of a and b, and a Born tensor is that of the atom at its site's listed position, with a row for each direction of the field.", "The structure's stability wasn't tested in HSE06.", "The values leave out spin–orbit coupling.", "The remaining notes are on the crystal's structure and ground state.", "With spin–orbit coupling a gap in r²SCAN is usually too narrow, so it needn't be nearer the real one than the gap without.", "r²SCAN can choose the wrong magnetic order, or give one to a crystal that really has none."], "caution": "The crystal's structure or ground state is in some doubt; see the notes after the results.", "structure": {"cell": {"a": 5.04, "c": 14.29}, "sites": [["Pd", "3a", 0, 0, 0], ["Pt", "3b", 0, 0, 0.5], ["F", "18f", 0.0099, 0.319, 0.4206]], "relaxed_in": "r²SCAN", "starting_structure": "a measured one from the Crystallography Open Database"}, "values": {"electronic_permittivity": 3.28, "refractive_index": 1.81, "principal_refractive_indices": [1.788, 1.788, 1.857], "birefringence": 0.069, "reflectance_below_the_gap": 0.083, "electronic_polarisability_Å3_per_formula_unit": 10.8, "electronic_permittivity_tensor": [[3.2, 0, 0], [0, 3.2, 0], [0, 0, 3.45]], "born_charges_e": [{"site": "Pd", "mean": 2.68, "tensor": [[2.54, 0.38, 0], [-0.38, 2.54, 0], [0, 0, 2.96]]}, {"site": "Pt", "mean": 3.39, "tensor": [[3.3, -0.67, 0], [0.67, 3.3, 0], [0, 0, 3.59]]}, {"site": "F", "mean": -1.01, "tensor": [[-1.03, 0.58, -0.72], [0.49, -0.92, 0.58], [-0.67, 0.64, -1.09]]}]}, "ground_state": {"method": "r²SCAN", "program": "dft", "energy_above_hull_meV_per_atom": 0, "magnetic_order": "ferromagnetic"}, "notes_on_the_results": {"notes": ["The remaining notes are on the crystal's structure and ground state.", "Without a U, the gap in r²SCAN of a compound with moments on an open d shell can be several times too narrow."]}, "run_times": {"this_property": ["HSE06 single point (8 atoms, 50 k-points, spin-polarised): 10 s on 16 vCPUs (AMD EPYC).", "HSE06 DFPT permittivity and Born charges with their ground state (8 atoms, 50 k-points, 72-point k-mesh for the field's response in a reduced basis, 3×3×3 k-mesh for the exact exchange in that response, spin-polarised): 14 min on 32 vCPUs (AMD EPYC).", "Together these used 7.4 vCPU-hours."]}}